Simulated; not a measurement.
{"formula": "La4Cu3Ge", "space_group": "Pmm2", "property": "relaxed structure and formation energy", "method": {"name": "r²SCAN", "program": "dft", "known_error": "On alloys and other crystals with few anions or none in our tests, it missed measured formation enthalpies by 0.05 eV per atom and volumes by 1.5% on average. Its competing phases and elements may have used any of our builds. Put on one zero, their energies agreed within 0.13 meV per atom in nine of ten, but about one magnetic run in fifty ended in another state."}, "notes": ["A learned potential took the relaxation's first steps, and DFT finished it. No distortion of lower symmetry was looked for, except any that an order of spins or orbitals brings, so the crystal may be unstable against one.", "The hull is built from a list of measured and predicted phases of these elements, in the same method. Most of those were relaxed by a learned potential and then loosely by DFT, which in a few left the potential's cell as it was.", "In our tests the cohesive energies of 22 transition metals missed by 0.4 eV per atom on average, and a compound carries its elements' errors in proportion.", "The states at the Fermi level are averaged over about 0.1 eV.", "A label such as La1 counts that element's sites, in the structure's order.", "The formation energy is relative to double hcp La, fcc Cu and diamond Ge.", "Our list of phases has no other structure of this formula, so none was compared."], "caution": "Some of these results are doubtful; see the notes after them.", "structure": {"cell": {"a": 4.204, "b": 4.376, "c": 11.174}, "sites": [["La", "1a", 0, 0, 0], ["La", "1b", 0, 0.5, 0.2898], ["La", "1c", 0.5, 0, 0.5061], ["La", "1d", 0.5, 0.5, 0.7866], ["Cu", "1a", 0, 0, 0.7042], ["Cu", "1b", 0, 0.5, 0.5883], ["Cu", "1c", 0.5, 0, 0.207], ["Ge", "1d", 0.5, 0.5, 0.076]], "relaxed_in": "r²SCAN", "before_relaxation": {"source": "a calculated one from the Alexandria database", "space_group": "Pmm2", "cell": {"a": 4.208, "b": 4.419, "c": 11.017}, "sites": [["La", "1a", 0, 0, 0], ["La", "1b", 0, 0.5, 0.2905], ["La", "1c", 0.5, 0, 0.5039], ["La", "1d", 0.5, 0.5, 0.7871], ["Cu", "1a", 0, 0, 0.7076], ["Cu", "1b", 0, 0.5, 0.5821], ["Cu", "1c", 0.5, 0, 0.2115], ["Ge", "1d", 0.5, 0.5, 0.0733]]}}, "values": {"formation_energy_eV_per_atom": -0.344, "energy_above_hull_meV_per_atom": 58, "cohesive_energy_eV_per_atom": 4.26, "band_gap_eV": 0.0, "states_at_fermi_level_per_eV_per_atom": 0.83, "unenhanced_sommerfeld_coefficient_mJ_per_K2_per_mol_of_atoms": 1.95, "density_g_per_cm3": 6.62, "volume_Å3_per_atom": 25.69, "magnetic_order": "antiferromagnetic", "kind_of_order_is_decided_in_this_method": false, "net_moment_μB_per_formula_unit": 0.0, "dimensions_of_bonding": 3, "is_polar": true, "nearest_neighbours_Å": {"Cu–Cu": 2.54, "Cu–Ge": 2.63, "La–Cu": 3.05}, "neighbours": {"La1": "3 Cu (2 at 3.13 and 1 at 3.31 Å), 4 Ge at 3.15 Å and 6 La (4 at 3.86 and 2 at 3.91 Å)", "La2": "5 Cu (4 at 3.17 and 1 at 3.34 Å), 2 Ge at 3.18 Å and 6 La (4 at 3.88 and 2 at 3.91 Å)", "La3": "7 Cu (2 at 3.05, 4 at 3.17 and 1 at 3.34 Å) and 6 La (2 at 3.82 and 4 at 3.88 Å)", "La4": "6 Cu (2 at 3.05 and 4 at 3.17 Å), 1 Ge at 3.23 Å and 6 La (2 at 3.82 and 4 at 3.86 Å)", "Cu1 and Cu2": "2 Cu at 2.54 Å (119° apart) and 7 La at 3.05 to 3.34 Å", "Cu3": "2 Ge at 2.63 Å (112° apart) and 7 La (2 at 3.13, 4 at 3.17 and 1 at 3.34 Å)", "Ge": "2 Cu at 2.63 Å (112° apart) and 7 La (4 at 3.15, 2 at 3.18 and 1 at 3.23 Å)"}, "lowest_mixture_of_other_formulas": [{"formula": "LaCu", "space_group": "Pnma", "share_of_atoms": 0.583, "formation_energy_eV_per_atom": -0.162, "structure_is_from": "the Materials Project"}, {"formula": "La4Ge3", "space_group": "I-43d", "share_of_atoms": 0.292, "formation_energy_eV_per_atom": -0.974, "structure_is_by_analogy": true}, {"formula": "LaCu2", "space_group": "P6/mmm", "share_of_atoms": 0.125, "formation_energy_eV_per_atom": -0.195, "structure_is_from": "the Materials Project"}], "energy_above_that_mixture_meV_per_atom": 58}, "notes_on_the_results": {"notes": ["The magnetic order is undecided, since the lowest states are too close to rank with confidence. DFT often gives a metal weak moments that the real one lacks, so this one's may not be real."]}, "run_times": {"relaxation_and_ground_state": ["The learned potential PET-MAD, first guess at the structure, which DFT may not use (8 atoms): 17 s on 4 vCPUs (AMD EPYC).", "r²SCAN single point, 7 runs (8 atoms): from 20 s (168 k-points, light settings) to 85 s (168 k-points, spin-polarised, light settings) on 4 vCPUs (AMD EPYC), summing to 7.1 min.", "r²SCAN single point, 11 runs (spin-polarised): from 42 s (16 atoms, 84 k-points, light settings) to 7.3 min (32 atoms, 40 k-points, light settings) on 16 vCPUs (AMD EPYC), summing to 17 min.", "r²SCAN relaxation, 2 runs (spin-polarised): 94 s (8 atoms, 196 k-points, 8 steps) and 1.9 min (16 atoms, 252 k-points, 6 steps) on 16 vCPUs (AMD EPYC).", "r²SCAN single point with band energies (16 atoms, 252 k-points, bands at 129 k-points, spin-polarised): 3.1 min on 16 vCPUs (AMD EPYC).", "Together these used 6.8 vCPU-hours."]}}